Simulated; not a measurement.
{"formula": "SrPb2O2Se", "space_group": "P2_1/m", "property": "spin–orbit splittings at the band edges", "method": {"name": "r²SCAN with spin–orbit coupling", "program": "dft", "known_error": "In our tests on 11 semiconductors with no atom heavier than tellurium, r²SCAN's split-off energies were typically 5% under the measured ones (in Carrier and Wei, arXiv:cond-mat/0403409), while its gaps are usually too narrow, and its spin splittings have had only one test against measurement (Sakano et al., arXiv:1205.3005)."}, "notes": ["The bands, and so the gap, were made self-consistent with spin–orbit coupling, with no atom moved.", "The crystal has an inversion, which with time reversal keeps every level twofold, so no band's spins are split.", "Coordinates of k are in the reciprocal axes of the conventional cell.", "The remaining notes are on the crystal's structure and ground state.", "The gap in r²SCAN is typically 20 to 30% too narrow, by our tests.", "With spin–orbit coupling a gap in r²SCAN is usually too narrow, so it needn't be nearer the real one than the gap without."], "structure": {"cell": {"a": 7.047, "b": 6.002, "c": 7.067, "beta": 109.11}, "sites": [["Sr", "2e", 0.1679, 0.25, 0.4565], ["Pb", "2e", 0.0772, 0.25, 0.9215], ["Pb", "2e", 0.6306, 0.25, 0.1487], ["O", "4f", 0.1304, 0.5039, 0.7206], ["Se", "2e", 0.6571, 0.25, 0.7298]], "relaxed_in": "r²SCAN", "starting_structure": "a calculated one from the Alexandria database"}, "values": {"r²SCAN_gap_without_the_coupling_eV": 2.31, "r²SCAN_gap_with_the_coupling_eV": 2.09, "valence_top_at": "near k = (0, 0.48, 0)", "conduction_bottom_at": "near k = (0.19, 0.21, −0.46)", "valence_spin_splitting_meV": 0, "valence_spin_splitting_coefficient_α_eV_Å": 0, "conduction_spin_splitting_meV": 0, "conduction_spin_splitting_coefficient_α_eV_Å": 0}, "ground_state": {"method": "r²SCAN", "program": "dft", "energy_above_hull_meV_per_atom": 0, "magnetic_order": "none"}, "notes_on_the_results": {"notes": ["Without the coupling, neither edge is a threefold level that lies clear of the other bands, so no split-off energy is given."]}, "run_times": {"this_property": ["r²SCAN+SOC single point with band energies (12 atoms, 36 k-points, with a search for the band edges over many further k-points): 21 s on 16 vCPUs (Intel Xeon)."]}}